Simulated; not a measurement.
{"formula": "CsNaBi", "space_group": "P-1", "property": "band gap", "method": {"name": "HSE06, without phonons or spin–orbit coupling, but for the values that name the coupling", "program": "dft", "known_error": "In our tests on 56 compounds of Tl, Pb or Bi, HSE06 without spin–orbit coupling missed the measured gap by 0.5 eV on average, and was usually too wide."}, "notes": ["HSE06's band edges were sought on its k-mesh, at points where the ground state's bands lie at or near their edges, and where its own levels pointed to a narrower gap. So a place that symmetry doesn't fix is usually taken from those bands, and is only rough.", "The change that spin–orbit coupling makes to the gap is from HSE06 made self-consistent with it.", "The gap with the coupling is the one to compare with measurement.", "In our tests on 16 gaps under 4 eV, HSE06 with the coupling was 0.2 eV narrower than measured on average, and it can be 1 eV narrower in an ionic crystal.", "Coordinates of k are in the reciprocal axes of the conventional cell.", "The remaining notes are on the crystal's structure and ground state.", "The ground state's two gaps alone don't show whether spin–orbit coupling has inverted the bands."], "caution": "Some of these results are doubtful; see the notes after them.", "values": {"band_gap_eV": 0.48, "gap_type": "indirect", "valence_top_at": "near k = (−0.4, 0.15, 0.19)", "conduction_bottom_at": "near k = (−0.1, 0.09, 0.21)", "least_direct_gap_eV": 0.75, "least_direct_gap_at": "near k = (−0.1, 0.1, 0.22)", "band_gap_with_spin_orbit_eV": 0.24, "least_direct_gap_with_spin_orbit_eV": 0.4}, "structure": {"cell": {"a": 5.792, "b": 5.756, "c": 8.091, "alpha": 87.15, "beta": 77.34, "gamma": 74.35}, "sites": [["Cs", "2i", 0.212, 0.2588, 0.14], ["Na", "2i", 0.2262, 0.6848, 0.4755], ["Bi", "2i", 0.2956, 0.1446, 0.6505]], "relaxed_in": "r²SCAN+rVV10", "starting_structure": "a calculated one from the Alexandria database"}, "ground_state": {"method": "r²SCAN+rVV10", "program": "dft", "energy_above_hull_meV_per_atom": 50, "band_gap_eV": 0.28, "band_gap_with_spin_orbit_eV": 0.12, "magnetic_order": "none"}, "notes_on_the_results": {"notes": ["In so narrow a gap the coupling may have inverted the bands, which this calculation doesn't check."]}, "run_times": {"this_property": ["HSE06 single point with band energies, 10 runs (6 atoms): from 20 s (18 k-points, bands at 14 k-points) to 35 s (75 k-points, bands at 14 k-points) on 16 vCPUs (Intel Xeon), summing to 4.6 min.", "HSE06+SOC single point with band energies, 3 runs (6 atoms, 40 k-points): from 2.8 min (bands at 5 k-points) to 3.3 min (bands at 15 k-points) on 16 vCPUs (Intel Xeon), summing to 9.1 min.", "Together these used 3.6 vCPU-hours."]}}